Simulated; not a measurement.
{"formula": "Fe3TiSb2(PO4)6", "space_group": "P1", "property": "orbital make-up of the electronic states", "method": {"name": "r²SCAN+U (U = 2.5 eV on Fe and 1.4 eV on Ti), with Löwdin's projections of the states", "program": "our DFT code", "known_error": "In our tests on eleven compounds of Cr to Ni, VASP's U, which acts on other orbitals than our DFT code's, gave the d states 1 to 9 points more of the valence edge, in one made the lowest empty state another band's, and moved the d states' centre up by up to 0.4 eV and the anion's p down by up to 0.6 in the five where those were compared, while another choice of orbitals often changes a share by 10 to 60% of itself."}, "notes": ["Our DFT code projects the states on free atoms' orbitals, made orthogonal by Löwdin's method, and our own script averages over energy, so counts and shares are approximate.", "A shell's centre is the mean energy of the middle 80% of its filled states, over all its element's atoms, and its marks are the means around their 10% and 90% points. Its count includes its share of the bonds, so a formally empty shell has one too.", "What a shell has below the lowest energy that is counted, as in the 2s bands of N, O and F, is left out, so its count can be short.", "Energies are from the valence-band top, and states are counted down to −12 eV, or −17 for Sb 5s. A shell may have gaps between its marks, so its centre is a mean and needn't be a level. Weight in a distant band can pull a mark far out, and the centre too.", "The U lowers the filled states of the shell that it acts on and raises the empty ones, so these figures depend on its size.", "The shares of the highest filled and the lowest empty state are means over any states that are degenerate with them. Those within 0.3 eV can differ, since a flatter band nearby can outweigh that state.", "The rest of the states lies in shells that aren't named, such as most elements' outer s, or in no orbital, as between the atoms. Most metals' empty p shells aren't projected on, so their neighbours' counts and shares take in part of that weight.", "These states are calculated without spin–orbit coupling, which would split Sb 5p.", "The remaining notes are on the crystal's structure and ground state.", "In our tests on oxides, the gap in r²SCAN with a U missed measured ones by 0.5 eV on average, and was about as often too wide as too narrow.", "r²SCAN+U can choose the wrong magnetic order, or give one to a crystal that really has none.", "With a U, an order of the d orbitals can distort a crystal far more than it really does."], "caution": "The crystal's structure or ground state is in some doubt; see the notes after the results.", "values": {"filled_shells": {"Fe 3d": {"electrons_per_atom": 5.8, "centre_eV": -6.33, "lower_mark_eV": -9.5, "upper_mark_eV": -1.8}, "Ti 3d": {"electrons_per_atom": 1.9, "centre_eV": -6.18, "lower_mark_eV": -9.4, "upper_mark_eV": -3.3}, "Sb 5s": {"electrons_per_atom": 1.8, "centre_eV": -8.18, "lower_mark_eV": -12.6, "upper_mark_eV": -2.6}, "Sb 5p": {"electrons_per_atom": 1.3, "centre_eV": -6.31, "lower_mark_eV": -9.3, "upper_mark_eV": -3.3}, "P 3p": {"electrons_per_atom": 1.0, "centre_eV": -7.19, "lower_mark_eV": -9.0, "upper_mark_eV": -4.4}, "O 2p": {"electrons_per_atom": 5.0, "centre_eV": -5.09, "lower_mark_eV": -8.7, "upper_mark_eV": -2.7}}, "shares_within_0.3_eV_of_the_valence_band_top_percent": {"Fe 3d": 93, "O 2p": 5, "the rest": 2}, "shares_within_0.3_eV_of_the_conduction_band_bottom_percent": {"Fe 3d": 87, "O 2p": 9, "Ti 3d": 1, "P 3p": 1, "Sb 5p": 1, "the rest": 2}, "shares_of_the_highest_filled_state_percent": {"Fe 3d": 92, "O 2p": 5, "the rest": 1}, "shares_of_the_lowest_empty_state_percent": {"Fe 3d": 89, "O 2p": 7, "the rest": 3}, "other_spins_edge_below_the_valence_band_top_eV": 1.74, "other_spins_edge_above_the_conduction_band_bottom_eV": 0.02, "top_and_bottom_have_opposite_spins": false}, "structure": {"cell": {"a": 8.606, "b": 8.608, "c": 8.895, "alpha": 61.13, "beta": 61.55, "gamma": 60.01}, "sites": [["Fe", "1a", 0, 0, 0], ["Fe", "1a", 0.1929, 0.198, 0.4129], ["Fe", "1a", 0.7012, 0.7011, 0.8985], ["Ti", "1a", 0.4992, 0.5012, 0.4983], ["Sb", "1a", 0.3283, 0.3375, 0.9988], ["Sb", "1a", 0.8405, 0.8423, 0.4776], ["P", "1a", 0.104, 0.4032, 0.6872], ["P", "1a", 0.3211, 0.8962, 0.1817], ["P", "1a", 0.4036, 0.8091, 0.6832], ["P", "1a", 0.598, 0.32, 0.1882], ["P", "1a", 0.8081, 0.1045, 0.6872], ["P", "1a", 0.8918, 0.6, 0.1887], ["O", "1a", 0.0795, 0.2456, 0.8619], ["O", "1a", 0.091, 0.4326, 0.193], ["O", "1a", 0.1386, 0.3677, 0.5196], ["O", "1a", 0.141, 0.8995, 0.1885], ["O", "1a", 0.2486, 0.8189, 0.8577], ["O", "1a", 0.26, 0.4652, 0.6557], ["O", "1a", 0.2831, 0.095, 0.188], ["O", "1a", 0.3672, 0.9762, 0.5146], ["O", "1a", 0.3779, 0.7476, 0.3489], ["O", "1a", 0.4311, 0.2871, 0.1882], ["O", "1a", 0.4637, 0.6223, 0.6537], ["O", "1a", 0.4828, 0.8787, 0.0076], ["O", "1a", 0.5195, 0.3764, 0.3556], ["O", "1a", 0.5887, 0.8067, 0.6848], ["O", "1a", 0.6204, 0.2624, 0.6606], ["O", "1a", 0.6339, 0.4811, 0.0137], ["O", "1a", 0.7452, 0.5204, 0.3502], ["O", "1a", 0.7646, 0.1368, 0.2012], ["O", "1a", 0.8033, 0.9214, 0.6905], ["O", "1a", 0.8244, 0.0744, 0.8606], ["O", "1a", 0.8771, 0.6374, 0.0095], ["O", "1a", 0.8927, 0.766, 0.2052], ["O", "1a", 0.919, 0.5866, 0.6904], ["O", "1a", 0.9729, 0.1413, 0.5179]], "relaxed_in": "r²SCAN+U (U = 2.5 eV on Fe and 1.4 eV on Ti)", "starting_structure": "a calculated one from the Materials Project"}, "ground_state": {"method": "r²SCAN+U", "program": "our DFT code", "energy_above_hull_meV_per_atom": 52, "magnetic_order": "ferrimagnetic"}, "notes_on_the_results": {"notes": ["The remaining notes are on the crystal's structure and ground state.", "The crystal's relaxation began in space group R3 with 36 atoms in the primitive cell, and didn't keep that symmetry.", "The electrons with a U may settle in several states, and this is the lowest that a search found in this cell."]}, "run_times": {"this_property": ["Our DFT code, r²SCAN+U single point with density of states (36 atoms, 4×4×4 k-mesh, 8×8×8 k-mesh for the density of states, spin-polarised): 13 min on 16 vCPUs (AMD EPYC)."]}}